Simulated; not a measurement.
{"formula": "BaCa2LaCo", "space_group": "P4/mmm", "property": "a calculation that gave no result", "of": {"calculation": "the spins' linear response", "settings": {"transition": "Curie", "functional": "r2SCAN"}}, "method": {"name": "the spins' linear response, for the crystal as relaxed in r²SCAN", "program": "dft"}, "notes": ["The remaining notes are on the crystal's structure and ground state.", "r²SCAN puts the magnetic metals Cr, Fe and Co too low in energy beside many of their compounds, so one that has been made can seem unstable, most of all where that element is among its competing phases.", "r²SCAN can give a metal moments that are too large, or that the real one lacks, and can choose the wrong order."], "caution": "The crystal's structure or ground state is in some doubt; see the notes after the results.", "structure": {"cell": {"a": 5.95, "c": 5.264}, "sites": [["Ba", "1a", 0, 0, 0], ["Ca", "2e", 0, 0.5, 0.5], ["La", "1c", 0.5, 0.5, 0], ["Co", "1d", 0.5, 0.5, 0.5]], "relaxed_in": "r²SCAN", "starting_structure": "a calculated one from the Alexandria database"}, "ground_state": {"method": "r²SCAN", "program": "dft", "energy_above_hull_meV_per_atom": 121, "magnetic_order": "ferrimagnetic", "kind_of_order_is_decided_in_this_method": false}, "notes_on_the_results": {"notes": ["The calculation in r²SCAN gave no ordering temperature. The response couldn't be completed, as happens where a moment dies on the finer mesh or the state is unstable, so there are no values.", "The remaining notes are on the crystal's structure and ground state.", "The magnetic order is undecided, since the lowest states are too close to rank with confidence.", "In its magnetic order, a distortion shifts atoms by up to 0.02 Å, which is averaged out in the structure that is given."]}, "run_times": {"this_calculation": ["r²SCAN single point (10 atoms, 75 k-points, spin-polarised, light settings): 4.0 min on 4 vCPUs (Intel Xeon).", "r²SCAN single point with exchange couplings, stopped by an error (10 atoms, 405 k-points, spin-polarised): 19 min on 16 vCPUs (AMD EPYC).", "Together these used 5.4 vCPU-hours."]}}